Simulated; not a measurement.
{"series": "dissociative adsorption, as the face changes (reaction: H₂O(g) → OH* + H*; crystal: diamond; cover of the other sites: H)", "what_changes": "the face", "about": "These values are gathered from the members' own records, and the series may have further members that aren't given here. A pair of members is compared in the methods that have both. The methods disagree on it if two put it in opposite orders, each by more than any stated margin, and it's otherwise too close to tell if one is within that margin. Signs are counted likewise. A percentage is null where the mean size is within the margin. Agreement between methods doesn't show that they're right.", "quantities": [{"quantity": "the barrier from the lowest earlier minimum on the surface to the saddle, in eV", "methods_and_checks": [{"for": ["(001)-2×1, at the two atoms of one dimer (bare C and bare C)"], "about": "Plane-wave PAW DFT on slabs in the DFT code, with no zero-point terms. A learned potential proposed the structures, r²SCAN+rVV10 converged them, and any other method is a single point on those. This sort of step missed our check against measurements. Against 3 measured activation energies of hydrides' and HCl's sticking on Si(001) and Ge(001), with zero-point terms added and the lowest of our mechanisms for each, r²SCAN+rVV10 was off by 0.33 eV on average (98% of their mean size), and too low in each. On the same structures the error was 0.26 eV (77%) in HSE06-D3(BJ), 0.21 eV (62%) in rev-vdW-DF2, 0.19 eV (57%) in RPBE. An apparent activation energy of sticking is only a rough measure of the saddle's energy from the gas. RPBE has no dispersion term, so can put a state that dispersion binds, as it does a large adsorbed molecule, far too high. The methods' agreement is therefore also counted without it. A value “on a cluster” is a hybrid's on the slab, corrected to the named method on a cluster that is cut from it, and so isn't independent of that hybrid's."}, {"for": ["(110), at two bonded surface atoms (bare C and bare C)", "(111), at two neighbouring top atoms (bare C and bare C)"], "about": "Plane-wave PAW DFT on slabs in the DFT code, with no zero-point terms. A learned potential proposed the structures, r²SCAN+rVV10 converged them, and any other method is a single point on those. This sort of step missed our check against measurements. Against 3 measured activation energies of hydrides' and HCl's sticking on Si(001) and Ge(001), with zero-point terms added and the lowest of our mechanisms for each, r²SCAN+rVV10 was off by 0.33 eV on average (98% of their mean size), and too low in each. On the same structures the error was 0.26 eV (77%) in HSE06-D3(BJ), 0.21 eV (62%) in rev-vdW-DF2, 0.19 eV (57%) in RPBE. An apparent activation energy of sticking is only a rough measure of the saddle's energy from the gas. RPBE has no dispersion term, so can put a state that dispersion binds, as it does a large adsorbed molecule, far too high. The methods' agreement is therefore also counted without it."}], "members": [{"member": "(001)-2×1, at the two atoms of one dimer (bare C and bare C)", "r²SCAN+rVV10": 0.93, "CCSD(T) on a cluster": 1.23, "HSE06-D3(BJ)": 1.01, "rev-vdW-DF2": 0.91, "RPBE": 1.19, "ωB97M-V": 1.0}, {"member": "(110), at two bonded surface atoms (bare C and bare C)", "note": "No path was found."}, {"member": "(111), at two neighbouring top atoms (bare C and bare C)", "note": "Its own record lists a doubt. The program warned of one of its states in rev-vdW-DF2 and RPBE.", "r²SCAN+rVV10": 0.56, "HSE06-D3(BJ)": 0.72, "rev-vdW-DF2": 0.28, "RPBE": 0.39}], "agreement": {"margin": 0.03, "all methods but CCSD(T) on a cluster and RPBE": {"on_each_member's_sign": {"agree": 2, "disagree": 0}, "on_each_pair's_order": {"agree": 1, "disagree": 0}}, "all methods": {"on_each_member's_sign": {"agree": 2, "disagree": 0}, "on_each_pair's_order": {"agree": 1, "disagree": 0}}, "HSE06-D3(BJ) against r²SCAN+rVV10": {"on_each_member's_sign": {"agree": 2, "disagree": 0}, "on_each_pair's_order": {"agree": 1, "disagree": 0}, "mean_difference": 0.12, "mean_absolute_difference_as_percent_of_the_mean_size": 16.1, "mean_absolute_difference_in_changes_between_members_as_percent_of_their_mean_size": 21.6}, "rev-vdW-DF2 against r²SCAN+rVV10": {"on_each_member's_sign": {"agree": 2, "disagree": 0}, "on_each_pair's_order": {"agree": 1, "disagree": 0}, "mean_difference": -0.15, "mean_absolute_difference_as_percent_of_the_mean_size": 20.1, "mean_absolute_difference_in_changes_between_members_as_percent_of_their_mean_size": 70.3}, "RPBE against r²SCAN+rVV10": {"on_each_member's_sign": {"agree": 2, "disagree": 0}, "on_each_pair's_order": {"agree": 1, "disagree": 0}, "mean_difference": 0.045, "mean_absolute_difference_as_percent_of_the_mean_size": 28.9, "mean_absolute_difference_in_changes_between_members_as_percent_of_their_mean_size": 116.2}}}, {"quantity": "the largest rise on the whole way from the reactants to the products, any desorption included, in eV", "methods_and_checks": [{"for": ["(001)-2×1, at the two atoms of one dimer (bare C and bare C)"], "about": "Plane-wave PAW DFT on slabs in the DFT code, with no zero-point terms. A learned potential proposed the structures, r²SCAN+rVV10 converged them, and any other method is a single point on those. This sort of step missed our check against measurements. Against 3 measured activation energies of hydrides' and HCl's sticking on Si(001) and Ge(001), with zero-point terms added and the lowest of our mechanisms for each, r²SCAN+rVV10 was off by 0.33 eV on average (98% of their mean size), and too low in each. On the same structures the error was 0.26 eV (77%) in HSE06-D3(BJ), 0.21 eV (62%) in rev-vdW-DF2, 0.19 eV (57%) in RPBE. An apparent activation energy of sticking is only a rough measure of the saddle's energy from the gas. RPBE has no dispersion term, so can put a state that dispersion binds, as it does a large adsorbed molecule, far too high. The methods' agreement is therefore also counted without it. A value “on a cluster” is a hybrid's on the slab, corrected to the named method on a cluster that is cut from it, and so isn't independent of that hybrid's."}, {"for": ["(110), at two bonded surface atoms (bare C and bare C)", "(111), at two neighbouring top atoms (bare C and bare C)"], "about": "Plane-wave PAW DFT on slabs in the DFT code, with no zero-point terms. A learned potential proposed the structures, r²SCAN+rVV10 converged them, and any other method is a single point on those. This sort of step missed our check against measurements. Against 3 measured activation energies of hydrides' and HCl's sticking on Si(001) and Ge(001), with zero-point terms added and the lowest of our mechanisms for each, r²SCAN+rVV10 was off by 0.33 eV on average (98% of their mean size), and too low in each. On the same structures the error was 0.26 eV (77%) in HSE06-D3(BJ), 0.21 eV (62%) in rev-vdW-DF2, 0.19 eV (57%) in RPBE. An apparent activation energy of sticking is only a rough measure of the saddle's energy from the gas. RPBE has no dispersion term, so can put a state that dispersion binds, as it does a large adsorbed molecule, far too high. The methods' agreement is therefore also counted without it."}], "members": [{"member": "(001)-2×1, at the two atoms of one dimer (bare C and bare C)", "r²SCAN+rVV10": 0.93, "CCSD(T) on a cluster": 1.23, "HSE06-D3(BJ)": 1.01, "rev-vdW-DF2": 0.91, "RPBE": 1.19, "ωB97M-V": 1.0}, {"member": "(110), at two bonded surface atoms (bare C and bare C)", "note": "No path was found."}, {"member": "(111), at two neighbouring top atoms (bare C and bare C)", "note": "Its own record lists a doubt. The program warned of one of its states in rev-vdW-DF2 and RPBE.", "r²SCAN+rVV10": 0.56, "HSE06-D3(BJ)": 0.72, "rev-vdW-DF2": 0.28, "RPBE": 0.39}], "agreement": {"margin": 0.03, "all methods but CCSD(T) on a cluster and RPBE": {"on_each_member's_sign": {"agree": 2, "disagree": 0}, "on_each_pair's_order": {"agree": 1, "disagree": 0}}, "all methods": {"on_each_member's_sign": {"agree": 2, "disagree": 0}, "on_each_pair's_order": {"agree": 1, "disagree": 0}}, "HSE06-D3(BJ) against r²SCAN+rVV10": {"on_each_member's_sign": {"agree": 2, "disagree": 0}, "on_each_pair's_order": {"agree": 1, "disagree": 0}, "mean_difference": 0.12, "mean_absolute_difference_as_percent_of_the_mean_size": 16.1, "mean_absolute_difference_in_changes_between_members_as_percent_of_their_mean_size": 21.6}, "rev-vdW-DF2 against r²SCAN+rVV10": {"on_each_member's_sign": {"agree": 2, "disagree": 0}, "on_each_pair's_order": {"agree": 1, "disagree": 0}, "mean_difference": -0.15, "mean_absolute_difference_as_percent_of_the_mean_size": 20.1, "mean_absolute_difference_in_changes_between_members_as_percent_of_their_mean_size": 70.3}, "RPBE against r²SCAN+rVV10": {"on_each_member's_sign": {"agree": 2, "disagree": 0}, "on_each_pair's_order": {"agree": 1, "disagree": 0}, "mean_difference": 0.045, "mean_absolute_difference_as_percent_of_the_mean_size": 28.9, "mean_absolute_difference_in_changes_between_members_as_percent_of_their_mean_size": 116.2}}}, {"quantity": "the saddle's energy from the gas, in eV", "methods_and_checks": [{"for": ["(001)-2×1, at the two atoms of one dimer (bare C and bare C)"], "about": "Plane-wave PAW DFT on slabs in the DFT code, with no zero-point terms. A learned potential proposed the structures, r²SCAN+rVV10 converged them, and any other method is a single point on those. This sort of step missed our check against measurements. Against 3 measured activation energies of hydrides' and HCl's sticking on Si(001) and Ge(001), with zero-point terms added and the lowest of our mechanisms for each, r²SCAN+rVV10 was off by 0.33 eV on average (98% of their mean size), and too low in each. On the same structures the error was 0.26 eV (77%) in HSE06-D3(BJ), 0.21 eV (62%) in rev-vdW-DF2, 0.19 eV (57%) in RPBE. An apparent activation energy of sticking is only a rough measure of the saddle's energy from the gas. RPBE has no dispersion term, so can put a state that dispersion binds, as it does a large adsorbed molecule, far too high. The methods' agreement is therefore also counted without it. A value “on a cluster” is a hybrid's on the slab, corrected to the named method on a cluster that is cut from it, and so isn't independent of that hybrid's."}, {"for": ["(110), at two bonded surface atoms (bare C and bare C)", "(111), at two neighbouring top atoms (bare C and bare C)"], "about": "Plane-wave PAW DFT on slabs in the DFT code, with no zero-point terms. A learned potential proposed the structures, r²SCAN+rVV10 converged them, and any other method is a single point on those. This sort of step missed our check against measurements. Against 3 measured activation energies of hydrides' and HCl's sticking on Si(001) and Ge(001), with zero-point terms added and the lowest of our mechanisms for each, r²SCAN+rVV10 was off by 0.33 eV on average (98% of their mean size), and too low in each. On the same structures the error was 0.26 eV (77%) in HSE06-D3(BJ), 0.21 eV (62%) in rev-vdW-DF2, 0.19 eV (57%) in RPBE. An apparent activation energy of sticking is only a rough measure of the saddle's energy from the gas. RPBE has no dispersion term, so can put a state that dispersion binds, as it does a large adsorbed molecule, far too high. The methods' agreement is therefore also counted without it."}], "members": [{"member": "(001)-2×1, at the two atoms of one dimer (bare C and bare C)", "r²SCAN+rVV10": 0.59, "CCSD(T) on a cluster": 0.94, "HSE06-D3(BJ)": 0.69, "rev-vdW-DF2": 0.6, "RPBE": 1.1, "ωB97M-V": 0.69}, {"member": "(110), at two bonded surface atoms (bare C and bare C)", "note": "No path was found."}, {"member": "(111), at two neighbouring top atoms (bare C and bare C)", "note": "Its own record lists a doubt.", "r²SCAN+rVV10": 0.22, "HSE06-D3(BJ)": 0.42, "rev-vdW-DF2": -0.06, "RPBE": 0.31}], "agreement": {"margin": 0.03, "all methods but CCSD(T) on a cluster and RPBE": {"on_each_member's_sign": {"agree": 1, "disagree": 1}, "on_each_pair's_order": {"agree": 1, "disagree": 0}}, "all methods": {"on_each_member's_sign": {"agree": 1, "disagree": 1}, "on_each_pair's_order": {"agree": 1, "disagree": 0}}, "HSE06-D3(BJ) against r²SCAN+rVV10": {"on_each_member's_sign": {"agree": 2, "disagree": 0}, "on_each_pair's_order": {"agree": 1, "disagree": 0}, "mean_difference": 0.15, "mean_absolute_difference_as_percent_of_the_mean_size": 37.0, "mean_absolute_difference_in_changes_between_members_as_percent_of_their_mean_size": 27.0}, "rev-vdW-DF2 against r²SCAN+rVV10": {"on_each_member's_sign": {"agree": 1, "disagree": 1}, "on_each_pair's_order": {"agree": 1, "disagree": 0}, "mean_difference": -0.135, "mean_absolute_difference_as_percent_of_the_mean_size": 35.8, "mean_absolute_difference_in_changes_between_members_as_percent_of_their_mean_size": 78.4}, "RPBE against r²SCAN+rVV10": {"on_each_member's_sign": {"agree": 2, "disagree": 0}, "on_each_pair's_order": {"agree": 1, "disagree": 0}, "mean_difference": 0.3, "mean_absolute_difference_as_percent_of_the_mean_size": 74.1, "mean_absolute_difference_in_changes_between_members_as_percent_of_their_mean_size": 113.5}}}, {"quantity": "the adsorption energy, in eV", "methods_and_checks": [{"for": ["(001)-2×1, at the two atoms of one dimer (bare C and bare C)"], "about": "Plane-wave PAW DFT on slabs in the DFT code, with no zero-point terms. A learned potential proposed the structures, r²SCAN+rVV10 converged them, and any other method is a single point on those. This sort of step missed our check against measurements. Against 3 measured activation energies of hydrides' and HCl's sticking on Si(001) and Ge(001), with zero-point terms added and the lowest of our mechanisms for each, r²SCAN+rVV10 was off by 0.33 eV on average (98% of their mean size), and too low in each. On the same structures the error was 0.26 eV (77%) in HSE06-D3(BJ), 0.21 eV (62%) in rev-vdW-DF2, 0.19 eV (57%) in RPBE. An apparent activation energy of sticking is only a rough measure of the saddle's energy from the gas. RPBE has no dispersion term, so can put a state that dispersion binds, as it does a large adsorbed molecule, far too high. The methods' agreement is therefore also counted without it. A value “on a cluster” is a hybrid's on the slab, corrected to the named method on a cluster that is cut from it, and so isn't independent of that hybrid's."}, {"for": ["(110), at two bonded surface atoms (bare C and bare C)", "(111), at two neighbouring top atoms (bare C and bare C)"], "about": "Plane-wave PAW DFT on slabs in the DFT code, with no zero-point terms. A learned potential proposed the structures, r²SCAN+rVV10 converged them, and any other method is a single point on those. This sort of step missed our check against measurements. Against 3 measured activation energies of hydrides' and HCl's sticking on Si(001) and Ge(001), with zero-point terms added and the lowest of our mechanisms for each, r²SCAN+rVV10 was off by 0.33 eV on average (98% of their mean size), and too low in each. On the same structures the error was 0.26 eV (77%) in HSE06-D3(BJ), 0.21 eV (62%) in rev-vdW-DF2, 0.19 eV (57%) in RPBE. An apparent activation energy of sticking is only a rough measure of the saddle's energy from the gas. RPBE has no dispersion term, so can put a state that dispersion binds, as it does a large adsorbed molecule, far too high. The methods' agreement is therefore also counted without it."}], "members": [{"member": "(001)-2×1, at the two atoms of one dimer (bare C and bare C)", "r²SCAN+rVV10": -0.34, "CCSD(T) on a cluster": -0.29, "HSE06-D3(BJ)": -0.31, "rev-vdW-DF2": -0.31, "RPBE": -0.09, "ωB97M-V": -0.3}, {"member": "(110), at two bonded surface atoms (bare C and bare C)", "r²SCAN+rVV10": -0.35, "HSE06-D3(BJ)": -0.32, "rev-vdW-DF2": -0.34, "RPBE": -0.1, "ωB97M-V": -0.33}, {"member": "(111), at two neighbouring top atoms (bare C and bare C)", "note": "Its own record lists a doubt. The program warned of one of its states in rev-vdW-DF2 and RPBE.", "r²SCAN+rVV10": -0.34, "HSE06-D3(BJ)": -0.3, "rev-vdW-DF2": -0.34, "RPBE": -0.08}], "agreement": {"margin": 0.03, "all methods but CCSD(T) on a cluster and RPBE": {"on_each_member's_sign": {"agree": 3, "disagree": 0}, "on_each_pair's_order": {"agree": 0, "disagree": 0, "too_close_to_tell": 3}}, "all methods": {"on_each_member's_sign": {"agree": 3, "disagree": 0}, "on_each_pair's_order": {"agree": 0, "disagree": 0, "too_close_to_tell": 3}}, "HSE06-D3(BJ) against r²SCAN+rVV10": {"on_each_member's_sign": {"agree": 3, "disagree": 0}, "on_each_pair's_order": {"agree": 0, "disagree": 0, "too_close_to_tell": 3}, "mean_difference": 0.0333, "mean_absolute_difference_as_percent_of_the_mean_size": 9.7, "mean_absolute_difference_in_changes_between_members_as_percent_of_their_mean_size": null}, "rev-vdW-DF2 against r²SCAN+rVV10": {"on_each_member's_sign": {"agree": 3, "disagree": 0}, "on_each_pair's_order": {"agree": 0, "disagree": 0, "too_close_to_tell": 3}, "mean_difference": 0.0133, "mean_absolute_difference_as_percent_of_the_mean_size": 3.9, "mean_absolute_difference_in_changes_between_members_as_percent_of_their_mean_size": null}, "ωB97M-V against r²SCAN+rVV10": {"on_each_member's_sign": {"agree": 2, "disagree": 0}, "on_each_pair's_order": {"agree": 0, "disagree": 0, "too_close_to_tell": 1}, "mean_difference": 0.03, "mean_absolute_difference_as_percent_of_the_mean_size": 8.7, "mean_absolute_difference_in_changes_between_members_as_percent_of_their_mean_size": null}, "RPBE against r²SCAN+rVV10": {"on_each_member's_sign": {"agree": 3, "disagree": 0}, "on_each_pair's_order": {"agree": 0, "disagree": 0, "too_close_to_tell": 3}, "mean_difference": 0.253, "mean_absolute_difference_as_percent_of_the_mean_size": 73.8, "mean_absolute_difference_in_changes_between_members_as_percent_of_their_mean_size": null}}}, {"quantity": "the reaction energy, in eV", "methods_and_checks": [{"for": ["(001)-2×1, at the two atoms of one dimer (bare C and bare C)"], "about": "Plane-wave PAW DFT on slabs in the DFT code, with no zero-point terms. A learned potential proposed the structures, r²SCAN+rVV10 converged them, and any other method is a single point on those. This sort of step missed our check against measurements. Against 3 measured activation energies of hydrides' and HCl's sticking on Si(001) and Ge(001), with zero-point terms added and the lowest of our mechanisms for each, r²SCAN+rVV10 was off by 0.33 eV on average (98% of their mean size), and too low in each. On the same structures the error was 0.26 eV (77%) in HSE06-D3(BJ), 0.21 eV (62%) in rev-vdW-DF2, 0.19 eV (57%) in RPBE. An apparent activation energy of sticking is only a rough measure of the saddle's energy from the gas. RPBE has no dispersion term, so can put a state that dispersion binds, as it does a large adsorbed molecule, far too high. The methods' agreement is therefore also counted without it. A value “on a cluster” is a hybrid's on the slab, corrected to the named method on a cluster that is cut from it, and so isn't independent of that hybrid's."}, {"for": ["(110), at two bonded surface atoms (bare C and bare C)", "(111), at two neighbouring top atoms (bare C and bare C)"], "about": "Plane-wave PAW DFT on slabs in the DFT code, with no zero-point terms. A learned potential proposed the structures, r²SCAN+rVV10 converged them, and any other method is a single point on those. This sort of step missed our check against measurements. Against 3 measured activation energies of hydrides' and HCl's sticking on Si(001) and Ge(001), with zero-point terms added and the lowest of our mechanisms for each, r²SCAN+rVV10 was off by 0.33 eV on average (98% of their mean size), and too low in each. On the same structures the error was 0.26 eV (77%) in HSE06-D3(BJ), 0.21 eV (62%) in rev-vdW-DF2, 0.19 eV (57%) in RPBE. An apparent activation energy of sticking is only a rough measure of the saddle's energy from the gas. RPBE has no dispersion term, so can put a state that dispersion binds, as it does a large adsorbed molecule, far too high. The methods' agreement is therefore also counted without it."}], "members": [{"member": "(001)-2×1, at the two atoms of one dimer (bare C and bare C)", "r²SCAN+rVV10": -3.03, "CCSD(T) on a cluster": -2.9, "HSE06-D3(BJ)": -3.06, "rev-vdW-DF2": -2.82, "RPBE": -2.28, "ωB97M-V": -3.11}, {"member": "(110), at two bonded surface atoms (bare C and bare C)", "r²SCAN+rVV10": -2.36, "HSE06-D3(BJ)": -2.46, "rev-vdW-DF2": -2.24, "RPBE": -1.61, "ωB97M-V": -2.69}, {"member": "(111), at two neighbouring top atoms (bare C and bare C)", "note": "Its own record lists a doubt.", "r²SCAN+rVV10": -3.28, "HSE06-D3(BJ)": -3.41, "rev-vdW-DF2": -3.44, "RPBE": -2.7}], "agreement": {"margin": 0.03, "all methods but CCSD(T) on a cluster and RPBE": {"on_each_member's_sign": {"agree": 3, "disagree": 0}, "on_each_pair's_order": {"agree": 3, "disagree": 0}}, "all methods": {"on_each_member's_sign": {"agree": 3, "disagree": 0}, "on_each_pair's_order": {"agree": 3, "disagree": 0}}, "HSE06-D3(BJ) against r²SCAN+rVV10": {"on_each_member's_sign": {"agree": 3, "disagree": 0}, "on_each_pair's_order": {"agree": 3, "disagree": 0}, "mean_difference": -0.0867, "mean_absolute_difference_as_percent_of_the_mean_size": 3.0, "mean_absolute_difference_in_changes_between_members_as_percent_of_their_mean_size": 10.9}, "rev-vdW-DF2 against r²SCAN+rVV10": {"on_each_member's_sign": {"agree": 3, "disagree": 0}, "on_each_pair's_order": {"agree": 3, "disagree": 0}, "mean_difference": 0.0567, "mean_absolute_difference_as_percent_of_the_mean_size": 5.7, "mean_absolute_difference_in_changes_between_members_as_percent_of_their_mean_size": 40.2}, "ωB97M-V against r²SCAN+rVV10": {"on_each_member's_sign": {"agree": 2, "disagree": 0}, "on_each_pair's_order": {"agree": 1, "disagree": 0}, "mean_difference": -0.205, "mean_absolute_difference_as_percent_of_the_mean_size": 7.6, "mean_absolute_difference_in_changes_between_members_as_percent_of_their_mean_size": 37.3}, "RPBE against r²SCAN+rVV10": {"on_each_member's_sign": {"agree": 3, "disagree": 0}, "on_each_pair's_order": {"agree": 3, "disagree": 0}, "mean_difference": 0.693, "mean_absolute_difference_as_percent_of_the_mean_size": 24.0, "mean_absolute_difference_in_changes_between_members_as_percent_of_their_mean_size": 18.5}}}]}